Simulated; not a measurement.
{"formula": "URh2B2C", "space_group": "I4/mmm", "property": "Bader charges", "method": {"name": "r²SCAN, with Bader's analysis of the density", "program": "our DFT code", "known_error": "In our tests on over 100 crystals, our DFT code's and VASP's mean charges of an element differed by 0.01 e in the median, and by about 0.3 e at most, in perchlorates, where our DFT code's match a calculation with all the electrons."}, "notes": ["A Bader charge is not an oxidation state: in a salt it's usually smaller, and in an alloy it also counts how the atoms share the space.", "Our own script averages the atoms' charges, and gives any maximum of the density on a bond between two like atoms of a non-metal or metalloid to those atoms.", "Electrons between the atoms, as in an electride, count as an atom's unless the density has a maximum there.", "The values leave out spin–orbit coupling.", "The remaining notes are on the crystal's structure and ground state.", "A partly filled 5f shell has several states in r²SCAN, and a calculation can end in one that is up to 0.1 eV per atom above the lowest, with another gap and another ranking of the magnetic orders. In our tests, r²SCAN's volumes for metals with moments on uranium ran from 4% too small to 7% too large.", "DFT can miss strong correlation in the 5f bands of uranium, so the real states at the Fermi level may be quite different.", "r²SCAN can give a metal moments that are too large, or that the real one lacks, and can choose the wrong order."], "caution": "The crystal's structure or ground state is in some doubt; see the notes after the results.", "structure": {"cell": {"a": 3.806, "c": 10.205}, "sites": [["U", "2a", 0, 0, 0], ["Rh", "4d", 0, 0.5, 0.25], ["B", "4e", 0, 0, 0.3523], ["C", "2b", 0, 0, 0.5]], "relaxed_in": "r²SCAN", "starting_structure": "a calculated one from the Materials Project"}, "values": {"mean_charges_e": {"U": 1.87, "Rh": -0.5, "B": 0.73, "C": -2.32}, "mean_basin_volumes_Å3": {"U": 18.8, "Rh": 15.5, "B": 5.3, "C": 13.4}}, "ground_state": {"method": "r²SCAN", "program": "our DFT code", "energy_above_hull_meV_per_atom": 0, "magnetic_order": "antiferromagnetic", "kind_of_order_is_decided_in_this_method": false}, "notes_on_the_results": {"notes": ["The remaining notes are on the crystal's structure and ground state.", "The ground state's moments on uranium are the spins alone, without the orbital moments that spin–orbit coupling brings. The real moments on uranium, and their order, may be quite different, and in many such metals they vanish.", "The magnetic order is undecided, since the lowest states are too close to rank with confidence.", "In its magnetic order, a distortion strains the crystal by up to 0.9% and shifts atoms by up to 0.01 Å, which is averaged out in the structure that is given."]}, "run_times": {"this_property": ["Our DFT code, r²SCAN single point with Bader charges (12 atoms, 588 k-points, spin-polarised): 65 s on 16 vCPUs (Intel Xeon)."]}}